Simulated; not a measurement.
{"material": "amorphous SiO₂/largely crystalline HfO₂ with an oxide layer of 50% Ga and 50% Po", "family": "dipole layers between amorphous silica and largely crystalline hafnia", "design": {"dopant": "Ga", "codopant": "Po", "share": 50}, "added_cations_1e14_per_cm2": {"Ga": 3.63, "Po": 3.63}, "method": "Learned potentials made this structure. NEP89 quenched the two films, and PET-MAD relaxed them, and then, with every mass set to 25 u, melted the middle of the stack at 5000 K, held it at 3200 K for 4.5 ps, cooled it to 1400 K in 9 ps and then to 100 K, and relaxed it. r²SCAN at 500 eV (PAW, Γ point, dipole correction) then relaxed it for up to 12 steps, towards 0.12 eV/Å. Atoms tagged 0 stayed where the potentials put them, and those tagged 2 moved as one body. The undoped stacks' and crystalline oxides' values were calculated beforehand in the DFT code, with the same PAW files. A threshold shift is the vacuum step of a blank, which is the same stack with a layer of HfO₂, less this stack's.", "check_against_measurements": "This method missed its check: for six elements, differences between mean shifts were 0.32 V off, where 0.25 was allowed and predicting no change gives 0.44. That supports a large change's direction, and not its size. The other quantities are unchecked. No measured shift was compared for Ga. No measured shift was compared for Po.", "limits": "There is no silicon channel, gate metal or fixed charge, and the layer was put at the interface by hand. The potentials have no explicit long-range electrostatics. PET-MAD's energies favour large dipoles more than r²SCAN's do, so it probably exaggerates differences between layers. The slab's free faces can set its gap. The melt's height is fixed by an assumed volume for each oxide, which the added thickness mostly repeats.", "note": "This is one small glass. Its step scatters from glass to glass by 0.6 to 1.2 V, depending on the layer, so only the mean of many is a prediction. A state's shares are as the DFT code divides it among the atoms, and another division would give other shares.", "zero_of_the_shifts": "The blank only adds HfO₂ to HfO₂, which should shift nothing, yet its vacuum step lies 0.26 ± 0.05 V from that of the stack with no layer, for an unknown cause. So the zero of these shifts is unsure by about that much, and those from the blank were mostly more negative than the measured ones.", "threshold_shift_of_all_cells_V": {"mean": -0.516, "standard_error": 0.066, "cells": 127, "mean_from_the_stack_with_no_layer": -0.252}, "r2SCAN": {"vacuum_step_hafnia_less_silica_eV": -0.805, "slab_gap_eV": 3.651, "highest_filled_state_shares": {"O": 0.95, "Si": 0.0, "Hf": 0.05, "Po": 0.0, "Ga": 0.0}, "lowest_empty_state_shares": {"O": 0.46, "Si": 0.02, "Hf": 0.04, "Po": 0.38, "Ga": 0.1}, "threshold_shift_V": -0.754, "largest_force_left_eV_per_angstrom": 0.306, "dopants": {"Ga": {"effective_coordination_number": 4.13, "oxygen_bond_angstrom": 1.88, "share_of_its_oxygens_on_Si": 0.07, "share_of_its_oxygens_on_Hf": 0.73}, "Po": {"effective_coordination_number": 3.52, "oxygen_bond_angstrom": 2.055, "share_of_its_oxygens_on_Si": 0.38, "share_of_its_oxygens_on_Hf": 0.38}}, "Si_O_Si_bridges": 44, "oxygens_on_one_Si": 8, "O_O_bonds": 0}, "structure_from_the_learned_potentials": {"cell_angstrom": [10.5, 10.5, 29.0], "elements": "O O Si O O O O Si Si O O Si O O O Si O O Si Si Si O O Si O O O Si O O Si Si O O O O O Si Si O O O Si Si O O Si O O Si O O O O O O O O O Si O Si Si O O O O Si Si O O Si O Hf O Hf O Hf Hf O O Hf Hf O O O O Hf O O O O O O O Hf O Hf O Hf O Hf O O Hf O O Hf O O O Hf O Hf O O O O O Hf O O O Hf O O O O Hf Hf O Hf Hf Hf O O O Hf O O O O O Hf O Po O Po O O Po O O O O O O O O Ga Ga Ga Ga O Po O", "tags": "0111010001010011100100100000110011000100101011101110101000011010111101111122111211212222112221121111121221112222222211111211121212211212222112221111111111111111111111", "positions_angstrom": [[2.293, 9.936, 7.132], [7.962, 0.439, 9.796], [7.886, 7.821, 11.123], [3.509, 4.347, 11.039], [10.026, 10.475, 7.337], [10.268, 6.219, 12.145], [7.614, 9.796, 6.028], [3.198, 8.731, 6.537], [0.568, 2.601, 8.605], [2.202, 0.17, 12.049], [9.346, 1.275, 5.24], [2.618, 0.209, 13.681], [1.461, 1.271, 8.612], [9.196, 4.045, 5.371], [5.305, 2.426, 11.365], [6.079, 6.066, 9.743], [5.489, 7.682, 13.459], [6.15, 9.936, 8.184], [1.002, 10.329, 8.031], [6.933, 4.297, 13.782], [3.392, 6.002, 7.414], [3.493, 7.612, 7.69], [6.48, 9.517, 15.928], [0.441, 7.893, 5.737], [5.853, 1.203, 6.222], [0.282, 7.858, 7.379], [1.754, 5.787, 7.48], [6.083, 5.442, 6.679], [7.532, 6.482, 10.334], [5.159, 0.218, 10.298], [0.398, 6.431, 8.189], [9.341, 2.633, 6.161], [5.98, 4.52, 10.209], [3.609, 2.347, 9.387], [2.081, 8.043, 5.465], [0.166, 2.857, 7.063], [4.703, 9.292, 6.056], [3.07, 3.864, 9.525], [6.062, 10.117, 6.567], [10.09, 9.16, 5.156], [7.52, 4.969, 17.801], [6.029, 2.026, 8.683], [5.078, 4.014, 11.445], [9.2, 10.286, 5.932], [1.138, 9.558, 9.492], [1.47, 3.783, 9.277], [1.067, 9.99, 11.076], [9.614, 5.577, 7.593], [10.253, 0.429, 11.231], [5.007, 1.775, 9.916], [9.743, 2.381, 9.494], [6.267, 6.156, 8.122], [4.875, 6.874, 10.463], [4.55, 5.86, 6.212], [1.29, 0.039, 14.598], [10.116, 6.56, 5.225], [7.469, 5.895, 5.906], [5.995, 3.833, 6.683], [8.076, 2.392, 7.14], [6.564, 10.127, 9.724], [8.104, 0.018, 13.315], [9.087, 5.544, 6.017], [9.075, 1.345, 10.532], [3.85, 4.76, 8.383], [1.109, 8.46, 11.702], [5.539, 4.491, 12.918], [6.772, 8.902, 10.758], [0.127, 7.343, 11.052], [6.465, 2.39, 7.165], [8.427, 2.197, 11.72], [0.66, 6.563, 9.748], [8.996, 6.191, 13.155], [2.507, 6.778, 19.07], [8.04, 0.796, 19.729], [4.583, 0.521, 21.835], [8.075, 1.783, 23.414], [8.12, 9.956, 18.232], [0.868, 5.671, 19.676], [5.874, 5.167, 16.661], [6.321, 2.934, 23.842], [4.369, 4.586, 18.104], [6.389, 8.804, 18.237], [9.821, 4.369, 22.311], [2.73, 2.626, 16.649], [4.583, 5.771, 21.829], [9.828, 0.493, 23.788], [1.072, 0.527, 21.83], [4.577, 7.031, 23.411], [9.732, 3.428, 16.281], [9.445, 6.423, 14.674], [9.831, 8.184, 23.841], [8.079, 8.499, 22.027], [4.58, 8.498, 22.022], [6.316, 9.826, 20.179], [7.012, 5.27, 15.032], [4.576, 1.783, 23.414], [6.34, 1.808, 19.444], [4.411, 5.769, 19.743], [7.791, 7.549, 19.012], [4.971, 8.148, 15.335], [1.163, 9.225, 18.455], [1.073, 1.784, 23.412], [3.106, 8.22, 16.338], [1.072, 3.251, 22.021], [1.074, 7.034, 23.407], [2.897, 9.851, 20.151], [1.102, 4.038, 18.313], [10.094, 5.36, 16.229], [6.332, 0.493, 23.785], [4.575, 3.245, 22.019], [2.825, 5.741, 23.773], [9.828, 9.621, 22.314], [8.071, 5.777, 21.83], [2.824, 4.364, 22.308], [8.073, 3.25, 22.023], [1.067, 5.774, 21.827], [6.281, 4.98, 20.204], [2.789, 4.559, 20.235], [4.335, 6.116, 15.476], [9.681, 8.404, 18.656], [9.993, 8.814, 16.503], [2.825, 8.181, 23.839], [2.931, 1.805, 19.349], [4.688, 0.742, 19.714], [0.812, 1.054, 17.564], [6.326, 5.742, 23.787], [10.122, 7.2, 20.167], [6.325, 8.183, 23.844], [3.096, 8.548, 18.41], [6.331, 9.617, 22.316], [8.083, 0.526, 21.832], [1.123, 0.451, 19.569], [8.106, 5.64, 19.577], [6.324, 4.368, 22.313], [4.871, 7.632, 19.164], [9.823, 2.935, 23.841], [2.825, 0.492, 23.781], [8.077, 7.031, 23.415], [2.824, 2.933, 23.839], [9.704, 4.538, 20.196], [9.858, 9.923, 20.171], [1.078, 8.501, 22.017], [9.822, 5.743, 23.783], [2.828, 9.617, 22.314], [2.707, 6.858, 13.337], [8.968, 1.83, 13.689], [3.386, 1.609, 13.96], [3.957, 7.981, 12.19], [8.224, 4.794, 12.885], [4.639, 9.998, 18.091], [3.365, 3.428, 14.969], [5.209, 3.452, 15.68], [9.349, 8.24, 10.591], [9.711, 1.876, 19.318], [9.145, 0.548, 15.593], [8.075, 7.496, 12.719], [10.107, 6.337, 17.936], [1.46, 5.446, 15.682], [7.221, 2.722, 14.139], [10.406, 2.691, 17.796], [2.882, 3.41, 18.361], [0.388, 10.439, 16.182], [2.602, 6.708, 15.182], [6.04, 7.278, 16.864], [8.328, 9.231, 14.998], [3.701, 9.49, 13.911]]}, "structure_after_r2SCAN": {"cell_angstrom": [10.5, 10.5, 29.0], "elements": "O O Si O O O O Si Si O O Si O O O Si O O Si Si Si O O Si O O O Si O O Si Si O O O O O Si Si O O O Si Si O O Si O O Si O O O O O O O O O Si O Si Si O O O O Si Si O O Si O Hf O Hf O Hf Hf O O Hf Hf O O O O Hf O O O O O O O Hf O Hf O Hf O Hf O O Hf O O Hf O O O Hf O Hf O O O O O Hf O O O Hf O O O O Hf Hf O Hf Hf Hf O O O Hf O O O O O Hf O Po O Po O O Po O O O O O O O O Ga Ga Ga Ga O Po O", "tags": "0111010001010011100100100000110011000100101011101110101000011010111101111122111211212222112221121111121221112222222211111211121212211212222112221111111111111111111111", "positions_angstrom": [[2.293, 9.936, 7.132], [7.923, 0.464, 9.783], [7.85, 7.814, 11.086], [3.449, 4.346, 11.02], [10.026, 10.475, 7.337], [10.212, 6.202, 12.107], [7.614, 9.796, 6.028], [3.198, 8.731, 6.537], [0.568, 2.601, 8.605], [2.092, 0.201, 12.008], [9.346, 1.275, 5.24], [2.425, 0.2, 13.657], [1.461, 1.271, 8.612], [9.196, 4.045, 5.371], [5.254, 2.438, 11.363], [6.029, 6.054, 9.731], [5.433, 7.846, 13.324], [6.15, 9.936, 8.184], [1.002, 10.329, 8.031], [6.824, 4.382, 13.745], [3.392, 6.002, 7.414], [3.493, 7.612, 7.69], [6.136, 9.589, 15.82], [0.441, 7.893, 5.737], [5.853, 1.203, 6.222], [0.282, 7.858, 7.379], [1.754, 5.787, 7.48], [6.083, 5.442, 6.679], [7.456, 6.451, 10.371], [5.134, 0.226, 10.285], [0.398, 6.431, 8.189], [9.341, 2.633, 6.161], [5.913, 4.51, 10.178], [3.6, 2.354, 9.356], [2.081, 8.043, 5.465], [0.166, 2.857, 7.063], [4.703, 9.292, 6.056], [3.048, 3.864, 9.506], [6.062, 10.117, 6.567], [10.09, 9.16, 5.156], [7.271, 4.978, 17.713], [6.029, 2.026, 8.683], [5.014, 4.027, 11.426], [9.2, 10.286, 5.932], [1.102, 9.561, 9.488], [1.454, 3.79, 9.263], [0.96, 10.006, 11.06], [9.614, 5.577, 7.593], [10.149, 0.433, 11.217], [4.991, 1.787, 9.907], [9.734, 2.384, 9.467], [6.267, 6.156, 8.122], [4.806, 6.872, 10.411], [4.55, 5.86, 6.212], [1.057, 0.062, 14.528], [10.116, 6.56, 5.225], [7.469, 5.895, 5.906], [5.995, 3.833, 6.683], [8.076, 2.392, 7.14], [6.545, 10.142, 9.719], [7.894, 0.126, 13.208], [9.087, 5.544, 6.017], [9.016, 1.394, 10.514], [3.85, 4.76, 8.383], [0.97, 8.494, 11.714], [5.446, 4.572, 12.868], [6.739, 8.894, 10.718], [0.078, 7.333, 11.027], [6.465, 2.39, 7.165], [8.366, 2.302, 11.648], [0.687, 6.568, 9.745], [8.948, 6.212, 13.132], [2.12, 6.952, 19.103], [7.616, 0.879, 19.542], [4.158, 0.593, 21.636], [7.65, 1.855, 23.215], [7.739, 10.056, 18.048], [0.469, 5.766, 19.48], [5.656, 5.204, 16.564], [5.896, 3.006, 23.644], [3.971, 4.767, 17.888], [6.013, 8.898, 18.049], [9.396, 4.441, 22.113], [2.487, 2.69, 16.525], [4.157, 5.843, 21.631], [9.402, 0.564, 23.589], [0.646, 0.598, 21.632], [4.152, 7.102, 23.212], [9.417, 3.477, 16.049], [9.408, 6.429, 14.638], [9.405, 8.256, 23.642], [7.653, 8.571, 21.829], [4.154, 8.57, 21.824], [5.91, 9.902, 19.978], [6.852, 5.371, 14.976], [4.15, 1.855, 23.215], [5.912, 1.877, 19.26], [4.001, 5.887, 19.561], [7.432, 7.619, 18.733], [4.703, 8.159, 15.187], [0.791, 9.355, 18.166], [0.647, 1.856, 23.214], [2.798, 8.104, 16.162], [0.646, 3.322, 21.822], [0.649, 7.106, 23.209], [2.478, 9.917, 19.947], [0.679, 4.182, 17.994], [10.096, 5.334, 16.144], [5.906, 0.565, 23.587], [4.149, 3.317, 21.82], [2.399, 5.813, 23.574], [9.402, 9.693, 22.116], [7.645, 5.848, 21.632], [2.398, 4.436, 22.11], [7.647, 3.322, 21.824], [0.641, 5.846, 21.629], [5.861, 5.084, 20.016], [2.364, 4.597, 19.988], [4.185, 6.126, 15.188], [9.3, 8.483, 18.46], [9.577, 8.896, 16.313], [2.4, 8.253, 23.64], [2.513, 1.901, 19.197], [4.263, 0.814, 19.517], [0.444, 1.185, 17.41], [5.9, 5.813, 23.588], [9.602, 7.207, 19.968], [5.9, 8.255, 23.646], [2.71, 8.611, 18.197], [5.905, 9.688, 22.118], [7.658, 0.598, 21.634], [0.743, 0.533, 19.387], [7.72, 5.759, 19.47], [5.898, 4.44, 22.115], [4.494, 7.719, 18.951], [9.397, 3.007, 23.642], [2.4, 0.564, 23.583], [7.651, 7.103, 23.216], [2.398, 3.005, 23.64], [9.324, 4.605, 19.99], [9.486, 9.975, 19.964], [0.652, 8.573, 21.818], [9.396, 5.814, 23.584], [2.403, 9.689, 22.115], [2.691, 6.82, 13.022], [8.781, 1.915, 13.64], [3.239, 1.558, 13.97], [3.925, 8.056, 12.034], [8.144, 4.834, 12.869], [4.217, 10.073, 17.891], [3.243, 3.394, 14.873], [5.048, 3.451, 15.655], [9.297, 8.182, 10.483], [9.288, 1.957, 19.154], [8.836, 0.646, 15.504], [8.071, 7.539, 12.681], [10.045, 6.555, 17.686], [1.389, 5.303, 15.355], [7.052, 2.794, 14.066], [9.948, 2.751, 17.628], [2.494, 3.53, 18.208], [0.086, 10.466, 16.093], [2.446, 6.648, 14.872], [5.738, 7.315, 16.729], [7.977, 9.36, 14.897], [3.452, 9.438, 13.848]]}, "run_times": ["melt and quench of 2 cells with the learned potential PET-MAD, 64 runs (166 atoms): 2,006 to 6,921 s each on 4 vCPUs (AMD EPYC, Intel Xeon).", "r²SCAN relaxation, 128 runs (166 atoms): 451 to 1,874 s each on 16 vCPUs (AMD EPYC, Intel Xeon).", "HSE06 single point, 4 runs (166 atoms): 658 to 1,834 s each on 16 vCPUs (AMD EPYC, Intel Xeon)."]}